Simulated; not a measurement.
{"series": "N on O's site in β-Ga2O3, at each charge, as a scatterer of heat", "what_changes": "the charge", "about": "These values are gathered from the members' own records, and the series may have further members that aren't given here. A pair of members is compared in the methods that have both. The methods disagree on it if two put it in opposite orders, each by more than any stated margin, and it's otherwise too close to tell if one is within that margin. Signs are counted likewise. A percentage is null where the mean size is within the margin. Agreement between methods doesn't show that they're right.", "quantities": [{"quantity": "the thermal resistivity that 1e20 defects per cm³ add at 300 K, in m K/kW", "methods_and_checks": ["Each value is from VASP's force constants in that method, our T-matrix for one defect, and phono3py's Boltzmann equation, with our own sum over the three lowest branches. HSE06 and PBEsol take part of their force constants from r²SCAN, so the three aren't independent. Scattering by free carriers is left out, and for dopants that give them the measured added resistivity is typically four times r²SCAN's. For other impurities r²SCAN's is typically off by a factor of 1.6, either way. Both missed our pass mark of 1.5. Defects nearly always lower the conductivity, so the tally of signs says little here."], "members": [{"member": "a charge of +1", "note": "It's at 4i (0.4963, 0, 0.7561). In r²SCAN the guest has moved 0.6 Å off the site of the O that it replaces, so it isn't a plain substitution.", "r²SCAN": 6.08, "HSE06": 6.02, "PBEsol": 6.78}, {"member": "a charge of 0", "note": "It's at 4i (0.4963, 0, 0.7561).", "r²SCAN": 1.09, "HSE06": 0.989, "PBEsol": 1.59}, {"member": "a charge of −1", "note": "It's at 4i (0.4963, 0, 0.7561).", "r²SCAN": 1.8, "HSE06": 1.91, "PBEsol": 1.95}], "agreement": {"all methods": {"on_each_member's_sign": {"agree": 3, "disagree": 0}, "on_each_pair's_order": {"agree": 3, "disagree": 0}}, "HSE06 against r²SCAN": {"on_each_member's_sign": {"agree": 3, "disagree": 0}, "on_each_pair's_order": {"agree": 3, "disagree": 0}, "mean_difference": -0.017, "mean_absolute_difference_as_percent_of_the_mean_size": 3.0, "mean_absolute_difference_in_changes_between_members_as_percent_of_their_mean_size": 4.2}, "PBEsol against r²SCAN": {"on_each_member's_sign": {"agree": 3, "disagree": 0}, "on_each_pair's_order": {"agree": 3, "disagree": 0}, "mean_difference": 0.45, "mean_absolute_difference_as_percent_of_the_mean_size": 15.1, "mean_absolute_difference_in_changes_between_members_as_percent_of_their_mean_size": 11.0}}}, {"quantity": "the fall in the conductivity, as a mean over directions, at 300 K with 1e20 defects per cm³, in per cent", "methods_and_checks": ["Each value is from VASP's force constants in that method, our T-matrix for one defect, and phono3py's Boltzmann equation, with our own sum over the three lowest branches. HSE06 and PBEsol take part of their force constants from r²SCAN, so the three aren't independent. Scattering by free carriers is left out, and for dopants that give them the measured added resistivity is typically four times r²SCAN's. For other impurities r²SCAN's is typically off by a factor of 1.6, either way. Both missed our pass mark of 1.5. Defects nearly always lower the conductivity, so the tally of signs says little here."], "members": [{"member": "a charge of +1", "note": "It's at 4i (0.4963, 0, 0.7561). In r²SCAN the guest has moved 0.6 Å off the site of the O that it replaces, so it isn't a plain substitution.", "r²SCAN": 10.4, "HSE06": 9.0, "PBEsol": 10.4}, {"member": "a charge of 0", "note": "It's at 4i (0.4963, 0, 0.7561).", "r²SCAN": 2.0, "HSE06": 1.6, "PBEsol": 2.7}, {"member": "a charge of −1", "note": "It's at 4i (0.4963, 0, 0.7561).", "r²SCAN": 3.3, "HSE06": 3.1, "PBEsol": 3.3}], "agreement": {"margin": 1.0, "all methods": {"on_each_member's_sign": {"agree": 3, "disagree": 0}, "on_each_pair's_order": {"agree": 2, "disagree": 0, "too_close_to_tell": 1}}, "HSE06 against r²SCAN": {"on_each_member's_sign": {"agree": 3, "disagree": 0}, "on_each_pair's_order": {"agree": 3, "disagree": 0}, "mean_difference": -0.667, "mean_absolute_difference_as_percent_of_the_mean_size": 12.7, "mean_absolute_difference_in_changes_between_members_as_percent_of_their_mean_size": 14.3}, "PBEsol against r²SCAN": {"on_each_member's_sign": {"agree": 3, "disagree": 0}, "on_each_pair's_order": {"agree": 2, "disagree": 0, "too_close_to_tell": 1}, "mean_difference": 0.233, "mean_absolute_difference_as_percent_of_the_mean_size": 4.5, "mean_absolute_difference_in_changes_between_members_as_percent_of_their_mean_size": 8.3}}}, {"quantity": "the guest's mean stiffness against being moved alone, as a change in per cent from that of the atom that it replaces", "methods_and_checks": ["Each value is from VASP's force constants in that method, our T-matrix for one defect, and phono3py's Boltzmann equation, with our own sum over the three lowest branches. HSE06 and PBEsol take part of their force constants from r²SCAN, so the three aren't independent. Scattering by free carriers is left out, and for dopants that give them the measured added resistivity is typically four times r²SCAN's. For other impurities r²SCAN's is typically off by a factor of 1.6, either way. Both missed our pass mark of 1.5."], "members": [{"member": "a charge of +1", "note": "It's at 4i (0.4963, 0, 0.7561). In r²SCAN the guest has moved 0.6 Å off the site of the O that it replaces, so it isn't a plain substitution.", "r²SCAN": 12.0, "HSE06": 23.0, "PBEsol": 20.0}, {"member": "a charge of 0", "note": "It's at 4i (0.4963, 0, 0.7561).", "r²SCAN": 4.0, "HSE06": 5.0, "PBEsol": 7.0}, {"member": "a charge of −1", "note": "It's at 4i (0.4963, 0, 0.7561).", "r²SCAN": 35.0, "HSE06": 38.0, "PBEsol": 39.0}], "agreement": {"margin": 2.0, "all methods": {"on_each_member's_sign": {"agree": 3, "disagree": 0}, "on_each_pair's_order": {"agree": 3, "disagree": 0}}, "HSE06 against r²SCAN": {"on_each_member's_sign": {"agree": 3, "disagree": 0}, "on_each_pair's_order": {"agree": 3, "disagree": 0}, "mean_difference": 5.0, "mean_absolute_difference_as_percent_of_the_mean_size": 29.4, "mean_absolute_difference_in_changes_between_members_as_percent_of_their_mean_size": 32.3}, "PBEsol against r²SCAN": {"on_each_member's_sign": {"agree": 3, "disagree": 0}, "on_each_pair's_order": {"agree": 3, "disagree": 0}, "mean_difference": 5.0, "mean_absolute_difference_as_percent_of_the_mean_size": 29.4, "mean_absolute_difference_in_changes_between_members_as_percent_of_their_mean_size": 16.1}}}]}